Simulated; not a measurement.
{"formula": "La6InBi2Te3", "space_group": "C2/m", "property": "electric field gradients and quadrupole couplings", "method": {"name": "r²SCAN+rVV10", "program": "dft", "known_error": "In our tests on 74 crystals, 83 quadrupole couplings of various elements lay typically 10% from the measured ones, and within 25% four times in five, though small ones can be far off."}, "notes": ["The gradients are for atoms at rest. Vzz is the tensor's principal value of largest size. A coupling is the size of eQVzz/h, for the isotope's tabulated quadrupole moment Q (Stone, IAEA, INDC(NDS)-0833, 2021, and for Bi arXiv:2503.19488). A site's number counts its element's sites in the structure's order. The gradients are calculated with harder PAW data than usual, which can change the gradients at elements other than Bi by about a tenth.", "Spin–orbit coupling is left out, which can move the gradients at and beside In, Bi and Te. In our tests it moved some heavy elements' by next to nothing, and Bi's in Bi₂Se₃ by over half."], "caution": "Some of these results are doubtful; see the notes after them.", "structure": {"cell": {"a": 20.163, "b": 4.602, "c": 9.303, "beta": 102.91}, "sites": [["La", "4i", 0.1632, 0, 0.0835], ["La", "4i", 0.1672, 0, 0.5817], ["La", "4i", 0.5, 0, 0.245], ["In", "2a", 0, 0, 0], ["Bi", "4i", 0.3329, 0, 0.665], ["Te", "2c", 0, 0, 0.5], ["Te", "4i", 0.3313, 0, 0.1666]], "relaxed_in": "r²SCAN+rVV10", "starting_structure": "a calculated one from the Alexandria database"}, "values": {"sites": {"La1": {"Vzz_1e21_V_per_m2": -2.5, "asymmetry": 0.2, "isotope": "139La", "quadrupole_coupling_size_MHz": 12.5, "highest_NQR_line_MHz": 2.66}, "La2": {"Vzz_1e21_V_per_m2": 0.21, "asymmetry": 0.37, "isotope": "139La", "quadrupole_coupling_size_MHz": 1.05, "highest_NQR_line_MHz": 0.221}, "La3": {"Vzz_1e21_V_per_m2": 2.14, "asymmetry": 0.55, "isotope": "139La", "quadrupole_coupling_size_MHz": 10.7, "highest_NQR_line_MHz": 2.22}, "In": {"Vzz_1e21_V_per_m2": 7.34, "asymmetry": 0.13, "isotope": "115In", "quadrupole_coupling_size_MHz": 137, "highest_NQR_line_MHz": 22.8}, "Bi": {"Vzz_1e21_V_per_m2": 4.47, "asymmetry": 0.11, "Vzz_axis": "at 54° to its shortest bond (to La)", "isotope": "209Bi", "quadrupole_coupling_size_MHz": 45.6, "highest_NQR_line_MHz": 7.59}, "Te1": {"Vzz_1e21_V_per_m2": -3.35, "asymmetry": 0.52}, "Te2": {"Vzz_1e21_V_per_m2": -2.58, "asymmetry": 0.59}}}, "ground_state": {"method": "r²SCAN+rVV10", "program": "dft", "energy_above_hull_meV_per_atom": 31, "magnetic_order": "none"}, "notes_on_the_results": {"notes": ["By Löwdin's projections, Bi's p orbital along the axis of Vzz holds 1.29 electrons, and the two across it 1.27 each on average. These counts move charge from anions to cations, so they compare only between sites with like neighbours, and to about 0.03 electron. In our tests an imbalance of under 0.2 electron followed the gradient poorly.", "At La1, La2, La3, In, Te1 and Te2, a coarser mesh of k-points may change the gradient by up to a quarter, or by 0.04 × 10²¹ V/m² where it is small."]}, "run_times": {"this_property": ["r²SCAN+rVV10 single point with electric field gradients, 2 runs (12 atoms, 800 eV cutoff): 56 s (240 k-points) and 1.7 min (540 k-points) on 16 vCPUs (AMD EPYC).", "r²SCAN+rVV10 single point (12 atoms, 240 k-points): 34 s on 16 vCPUs (AMD EPYC).", "Together these used 51 vCPU-minutes."]}}